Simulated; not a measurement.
{"formula": "TaNi2Ru", "space_group": "I4/mmm", "property": "magnetic ground state among collinear orders", "method": {"name": "r²SCAN", "program": "dft", "known_error": "On metals of V to Ni other than oxides and halides in our tests, it told rightly whether a magnet has a net moment or is an antiferromagnet in 82 of 96, made strong magnets' net moments 14% too large on average, and gave moments to 13 of 22 that have no magnetic order. Its competing phases and elements may have used any of our builds. Put on one zero, their energies agreed within 0.13 meV per atom in nine of ten, but about one magnetic run in fifty ended in another state."}, "notes": ["The moments are spins alone, and a site's is that within a sphere whose radius is about 0.4 of its atom's shortest bond.", "The values with spin–orbit coupling rest on a further run, with no atom moved and the spins started along c. All the others leave it out.", "Moments that are too large can reverse the polarisation's sign, as they do in iron.", "In our tests r²SCAN made most magnetic metals' net moments too large, a few by over half. A weak moment can be several times too large, and even a large one may not be real."], "caution": "Some of these results are doubtful; see the notes after them.", "values": {"magnetic_order": "ferromagnetic", "kind_of_order_is_decided_in_this_method": true, "net_moment_μB_per_formula_unit": 1.15, "magnetisation_T": 0.26, "site_moments_μB": {"Ta": -0.1, "Ni": 0.49, "Ru": 0.43}, "spin_polarisation_at_fermi_level_percent": -17, "with_spin_orbit": {"sizes_of_spin_moments_μB": {"Ni": 0.48, "Ru": 0.42}, "net_spin_moment_μB_per_formula_unit": 1.14}, "without_it_on_the_same_k_points": {"sizes_of_spin_moments_μB": {"Ni": 0.49, "Ru": 0.42}, "net_spin_moment_μB_per_formula_unit": 1.14}, "list_of_orders": [{"order": "parallel spins", "energy_meV_per_magnetic_atom": 0}, {"order": "spins opposed in half of the Ni–Ni pairs at 2.59 Å and all at 3.87 Å (0.2 μB on Ni and no moment on Ru)", "energy_meV_per_magnetic_atom": 23}, {"order": "spins opposed in half of the Ni–Ni pairs at 2.59 Å and none at 3.87 Å (0.2 μB on Ni and no moment on Ru)", "energy_meV_per_magnetic_atom": 25}, {"order": "no moments", "energy_meV_per_magnetic_atom": 25}]}, "structure": {"cell": {"a": 3.661, "c": 7.736}, "sites": [["Ta", "2a", 0, 0, 0], ["Ni", "4d", 0, 0.5, 0.25], ["Ru", "2b", 0, 0, 0.5]], "relaxed_in": "r²SCAN", "starting_structure": "a calculated one from the Alexandria database"}, "ground_state": {"method": "r²SCAN", "program": "dft", "energy_above_hull_meV_per_atom": 50}, "notes_on_the_results": {"notes": ["By their coarse meshes of k-points, the list's energies can be several meV off.", "The polarisation is averaged over about 0.1 eV, and is negative since it favours the minority spin.", "The crystal lies 50 meV per atom above another structure of this formula, one from Alexandria in space group P4/mmm.", "This is the lowest state found from 11 collinear starts. The list's distances and energies, per Ni or Ru atom, are from rougher runs with fewer k-points, on the structure relaxed from parallel spins. With the two compared states relaxed and with the full k-points, the best other state lies 20 meV per Ni or Ru atom higher."]}}